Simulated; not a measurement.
{"formula": "Tl4ScCl7", "space_group": "C2/m", "property": "relaxed structure and formation energy", "method": {"name": "r²SCAN+rVV10", "program": "our DFT code"}, "notes": ["A learned potential took the relaxation's first steps, and DFT finished it. No distortion of lower symmetry was looked for, except any that an order of spins or orbitals brings, so the crystal may be unstable against one.", "The values with spin–orbit coupling rest on a further run, with no atom moved. All the others leave it out. In our tests on six compounds, our DFT code and VASP differed by 0.01 eV per atom on average in the coupling's effect on the formation energy.", "The hull is built from a list of measured and predicted phases of these elements, in the same method. Most of those were relaxed by a learned potential and then loosely by DFT, which in a few left the potential's cell as it was.", "In our tests the cohesive energies of 22 transition metals missed by 0.4 eV per atom on average, and a compound carries its elements' errors in proportion.", "Without spin–orbit coupling, which lowers free atoms of Tl, Pb, Bi and Po, the cohesive energy is too high.", "A label such as Tl1 counts that element's sites, in the structure's order.", "Our list of phases has no other structure of this formula, so none was compared.", "The gap of a halide in r²SCAN+rVV10 is typically 25 to 35% too narrow, by our tests."], "structure": {"cell": {"a": 20.152, "b": 5.016, "c": 7.224, "beta": 105.12}, "sites": [["Tl", "4i", 0.3127, 0, 0.7674], ["Tl", "4i", 0.4192, 0, 0.3629], ["Sc", "2a", 0, 0, 0], ["Cl", "2b", 0, 0.5, 0], ["Cl", "4i", 0.0679, 0, 0.3374], ["Cl", "4i", 0.1098, 0, 0.906], ["Cl", "4i", 0.2755, 0, 0.3242]], "relaxed_in": "r²SCAN+rVV10", "before_relaxation": {"source": "a calculated one from the Alexandria database", "space_group": "C2/m", "cell": {"a": 21.557, "b": 5.014, "c": 7.637, "beta": 107.23}, "sites": [["Tl", "4i", 0.3102, 0, 0.7514], ["Tl", "4i", 0.4174, 0, 0.3578], ["Sc", "2a", 0, 0, 0], ["Cl", "2b", 0, 0.5, 0], ["Cl", "4i", 0.0642, 0, 0.3295], ["Cl", "4i", 0.1042, 0, 0.9177], ["Cl", "4i", 0.28, 0, 0.3303]]}}, "values": {"formation_energy_eV_per_atom": -1.631, "energy_above_hull_meV_per_atom": 53, "cohesive_energy_eV_per_atom": 3.53, "band_gap_eV": 2.83, "gap_is_direct": false, "least_direct_gap_eV": 2.88, "density_g_per_cm3": 5.23, "volume_Å3_per_atom": 29.37, "magnetic_order": "none", "formation_energy_with_spin_orbit_eV_per_atom": -1.573, "band_gap_with_spin_orbit_eV": 2.82, "least_direct_gap_with_spin_orbit_eV": 2.87, "dimensions_of_bonding": 3, "is_polar": false, "nearest_neighbours_Å": {"Sc–Cl": 2.46, "Tl–Cl": 2.84}, "neighbours": {"Tl1": "5 Cl (2 at 3.05, 1 at 3.09 and 2 at 3.52 Å) [3 more Cl at 3.69 to 3.71 Å]", "Tl2": "5 Cl (1 at 2.84, 2 at 3.13 and 2 at 3.28 Å) and 1 Tl at 3.34 Å [1 more Cl at 3.43 Å]", "Sc": "6 Cl (2 at 2.46, 2 at 2.48 and 2 at 2.51 Å) [ScCl₆ octahedron]", "Cl1": "2 Sc at 2.51 Å (180° apart)", "Cl2": "1 Sc at 2.46 Å and 2 Tl at 3.28 Å", "Cl3": "1 Sc at 2.48 Å and 4 Tl (2 at 3.13 and 2 at 3.52 Å)", "Cl4": "4 Tl (1 at 2.84, 2 at 3.05 and 1 at 3.09 Å)"}, "lowest_mixture_of_other_formulas": [{"formula": "Tl3ScCl6", "space_group": "P4_2/m", "share_of_atoms": 0.833, "formation_energy_eV_per_atom": -1.779, "structure_is_by_analogy": true}, {"formula": "TlCl", "space_group": "Pm-3m", "share_of_atoms": 0.167, "formation_energy_eV_per_atom": -1.214, "structure_is_from": "the Materials Project"}], "energy_above_that_mixture_meV_per_atom": 53}, "notes_on_the_results": {"notes": ["Through its 5 Cl, Tl1 shares edges with 5 Tl, and corners with 5 Tl (Tl–Cl–Tl 86 to 165°) and 2 Sc. Through its 5 Cl, Tl2 shares edges with 3 Tl, and corners with 5 Tl (Tl–Cl–Tl 86 to 165°) and 4 Sc. Through its 6 Cl, Sc shares corners with 12 Tl and 2 Sc (Sc–Cl–Sc 180°).", "The formation energy is relative to hcp Tl, hcp Sc (ferromagnetic in r²SCAN+rVV10, unlike the real metal; the moments lower that metal by about 40 meV per Sc atom) and Cl₂ molecules.", "No moments survive from a start with parallel spins.", "The band gap is indirect, from a point near k = (0, 0.43, 0) to Γ. The least direct gap lies at the zone-boundary point k = (1, 0, 0). Here k is in the reciprocal axes of the conventional cell."], "on_the_method": {"known_error": "On compounds with a large volume per atom in our tests, it missed measured formation enthalpies by 0.06 eV per atom and volumes by 1.7% on average. Its competing phases and elements may have used any of our builds. Put on one zero, their energies agreed within 0.13 meV per atom in nine of ten, but about one magnetic run in fifty ended in another state."}}, "run_times": {"relaxation_and_ground_state": ["The learned potential PET-MAD, first guess at the structure, which DFT may not use (12 atoms): 11 s on 4 vCPUs (AMD EPYC).", "Our DFT code, r²SCAN+rVV10 single point, 2 runs (12 atoms): 7 s (25 k-points) and 22 s (36 k-points, spin-polarised) on 4 vCPUs (Intel Xeon).", "Our DFT code, r²SCAN+rVV10 relaxation, 2 runs (12 atoms): 7 s (135 k-points, 2 steps) and 18 s (36 k-points, 8 steps) on 16 vCPUs (Intel Xeon).", "Our DFT code, r²SCAN+rVV10 single point with band energies, 2 runs (12 atoms, 36 k-points): 9 s (bands at 35 k-points) and 17 s (bands at 78 k-points) on 16 vCPUs (Intel Xeon).", "Our DFT code, r²SCAN+rVV10+SOC single point with band energies (12 atoms, 25 k-points, bands at 9 k-points): 11 s on 16 vCPUs (Intel Xeon).", "Together these used 19 vCPU-minutes."]}}